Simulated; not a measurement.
{"formula": "Tl3LaTm2Te6", "space_group": "C2/m", "property": "relaxed structure and formation energy", "method": {"name": "r²SCAN+rVV10", "program": "our DFT code"}, "notes": ["A learned potential took the relaxation's first steps, and DFT finished it. No distortion of lower symmetry was looked for, except any that an order of spins or orbitals brings, so the crystal may be unstable against one.", "The values with spin–orbit coupling rest on a further run, with no atom moved. All the others leave it out. In our tests on six compounds, our DFT code and VASP differed by 0.01 eV per atom on average in the coupling's effect on the formation energy.", "The hull is built from a list of measured and predicted phases of these elements, in the same method. Most of those were relaxed by a learned potential and then loosely by DFT, which in a few left the potential's cell as it was.", "A label such as Tl1 counts that element's sites, in the structure's order.", "The formation energy is relative to hcp Tl, double hcp La, hcp Tm (taken without spin, though weak 5d moments would lower that metal by about 25 meV per atom in r²SCAN with 4f frozen) and trigonal Te.", "Our list of phases has no other structure of this formula, so none was compared.", "Tm is calculated as trivalent, with its 4f electrons held in the core, so their moment and levels are left out. Its PAW file is pslibrary's, regenerated with an added f projector that was set by agreement with VASP.", "Holding 4f in the core leaves false steps in formation energy from one lanthanide to the next. The energy above the hull mostly cancels these steps. A frozen 4f shell overstates the lanthanides' contraction. In our r²SCAN tests against measured cells, insulators' volumes were typically 2% too large with Pr or Nd and 1 to 2% too small with Dy to Tm, against 0.5% too large with Y, La or Lu. Tm's empty 4f level may really lie below the conduction band, and narrow the gap.", "Without spin–orbit coupling, a narrow gap in r²SCAN+rVV10 of a compound of Sb, Te, Hg or Tl can be too wide as well as too narrow.", "With spin–orbit coupling a gap in r²SCAN+rVV10 is usually too narrow, so it needn't be nearer the real one than the gap without.", "Its values with spin–orbit coupling are our DFT code's without it, plus the changes that VASP finds in r²SCAN, since our DFT code can't add it with our PAW files that hold 4f electrons in the core."], "structure": {"cell": {"a": 7.711, "b": 13.342, "c": 8.468, "beta": 107.65}, "sites": [["Tl", "2a", 0, 0, 0], ["Tl", "4g", 0, 0.3387, 0], ["La", "2d", 0, 0.5, 0.5], ["Tm", "4h", 0, 0.1674, 0.5], ["Te", "4i", 0.2221, 0, 0.713], ["Te", "8j", 0.2471, 0.3257, 0.7179]], "relaxed_in": "r²SCAN+rVV10", "before_relaxation": {"source": "a calculated one from the Alexandria database", "space_group": "C2/m", "cell": {"a": 7.792, "b": 13.486, "c": 8.574, "beta": 107.64}, "sites": [["Tl", "2a", 0, 0, 0], ["Tl", "4g", 0, 0.3374, 0], ["La", "2d", 0, 0.5, 0.5], ["Tm", "4h", 0, 0.1672, 0.5], ["Te", "4i", 0.2228, 0, 0.7114], ["Te", "8j", 0.2456, 0.3262, 0.715]]}}, "values": {"formation_energy_eV_per_atom": -1.24, "energy_above_hull_meV_per_atom": 5, "band_gap_eV": 0.92, "gap_is_direct": false, "least_direct_gap_eV": 1.41, "density_g_per_cm3": 7.42, "volume_Å3_per_atom": 34.59, "magnetic_order_without_4f_moments": "none", "formation_energy_with_spin_orbit_eV_per_atom": -1.203, "band_gap_with_spin_orbit_eV": 0.81, "least_direct_gap_with_spin_orbit_eV": 1.21, "dimensions_of_bonding": 3, "is_polar": false, "nearest_neighbours_Å": {"Tm–Te": 3.05, "La–Te": 3.19, "Tl–Te": 3.37}, "neighbours": {"Tl1": "6 Te (2 at 3.37 and 4 at 3.48 Å) [TlTe₆ octahedron, angles 79 to 101°]", "Tl2": "6 Te (2 at 3.39, 2 at 3.46 and 2 at 3.48 Å) [TlTe₆ octahedron, angles 79 to 103°]", "La": "6 Te (2 at 3.19 and 4 at 3.21 Å) [LaTe₆ octahedron, angles 87 to 93°]", "Tm": "6 Te (2 at 3.05, 2 at 3.06 and 2 at 3.07 Å) [TmTe₆ octahedron, angles 86 to 93°]", "Te1": "2 Tm at 3.05 Å, 1 La at 3.19 Å and 3 Tl (1 at 3.37 and 2 at 3.46 Å)", "Te2": "2 Tm at 3.06 and 3.07 Å, 1 La at 3.21 Å and 3 Tl (1 at 3.39 and 2 at 3.48 Å)"}, "lowest_mixture_of_other_formulas": [{"formula": "TlTmTe2", "space_group": "R-3m", "share_of_atoms": 0.667, "formation_energy_eV_per_atom": -1.208, "structure_is_from": "the Materials Project"}, {"formula": "TlLaTe2", "space_group": "R-3m", "share_of_atoms": 0.333, "formation_energy_eV_per_atom": -1.321, "structure_is_by_analogy": true}], "energy_above_that_mixture_meV_per_atom": 5}, "notes_on_the_results": {"notes": ["Through its 6 Te, each Tl shares edges with 6 Tl, 2 La and 4 Tm, and corners with 2 La and 4 Tm. Through its 6 Te, La shares edges with 6 Tl and 6 Tm, and corners with 6 Tl. Through its 6 Te, Tm shares edges with 6 Tl, 3 La and 3 Tm, and corners with 6 Tl.", "No moments survive from a start with parallel spins.", "The band gap is indirect, from the zone-boundary point k = (0, 0, 0.5) to a point near k = (0.57, 0.31, −0.44). The least direct gap lies at a point near k = (0, 0.1, 0.5). Here k is in the reciprocal axes of the conventional cell.", "In VASP's r²SCAN, the gap with spin–orbit coupling is 0.84 eV, against 0.96 eV without it. Its band edges weren't searched for again with spin–orbit coupling, so its gap with that may be too wide."], "on_the_method": {"known_error": "On compounds with a large volume per atom in our tests, it missed measured formation enthalpies by 0.06 eV per atom and volumes by 1.7% on average. Its competing phases and elements may have used any of our builds. Put on one zero, their energies agreed within 0.13 meV per atom in nine of ten, but about one magnetic run in fifty ended in another state."}}, "run_times": {"relaxation_and_ground_state": ["The learned potential PET-OMat, first guess at the structure, which DFT may not use (12 atoms): 9 s on 4 vCPUs (AMD EPYC).", "Our DFT code, r²SCAN+rVV10 single point (12 atoms, 3×3×3 k-mesh, spin-polarised): 39 s on 4 vCPUs (Intel Xeon).", "Our DFT code, r²SCAN+rVV10 relaxation, 2 runs (12 atoms): 14 s (3×3×3 k-mesh, 6 steps) and 15 s (100 k-points, 2 steps) on 16 vCPUs (Intel Xeon).", "Our DFT code, r²SCAN+rVV10 single point with band energies, 3 runs (12 atoms, 63 k-points): from 13 s (bands at 36 k-points) to 20 s (bands at 119 k-points) on 16 vCPUs (Intel Xeon), summing to 50 s."]}}